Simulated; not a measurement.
{"material": "NbB₂ on c-BN(001)", "family": "contacts to nitride semiconductors", "design": {"semiconductor": "c-BN", "face": "(001)", "contact": "NbB2"}, "name": "NbB₂ on c-BN(001)", "semiconductor": "c-BN", "semiconductor_face": "(001)", "contact": "NbB2", "contact_structure": "AlB₂ type", "contact_space_group": "P6/mmm", "spin": "none, so any magnetic order is left out", "terminating_element": null, "segregated_element": null, "method": "Periodic cells of alternating semiconductor and contact, each with two interfaces and its own orientation of the contact, which takes the strain. The learned potential PET-MAD chose each cell's endings and arrangement. Our DFT code then relaxed all but the semiconductor's middle in r²SCAN (PAW, 480 eV). A barrier joins r²SCAN's Fermi level to the bulk's HSE06 band edges through the electrostatic potential in that middle, with spin–orbit coupling in the valence edge. It and the interface energy are means of the cell's two interfaces. The interface energy is against the bulk semiconductor and the strained contact, whose strain energy is the learned potential's, at the chemical potentials given, which are in the middle of any range that is left free, and against the pure element for any added atoms. That with no reservoir has each cell at the potentials that favour it least, of those that the two crystals allow. A relaxation has settled once its forces are under 0.12 eV/Å and the next step promises under 0.03 eV, or once they are under 0.35 eV/Å and two steps have gained under 0.03 eV.", "check_against_measurements": {"summary": "This method failed its comparison with measurements on such contacts. Against published electron barriers of 13 contacts on GaN and AlN, it was 1.16 eV off (root mean square), though studies of n-type and p-type layers differ by more than that among themselves. Within one study, the difference between two contacts was 1.00 eV off, which is worse than the 0.42 eV of predicting none. AlGaN₂, BN, most compounds and interface energies are unchecked. That comparison came before the search was made to favour stoichiometric faces, and a rerun of most of its cases was still worse than predicting none. The calculated gaps of GaN and AlN are 3.15 and 5.61 eV, against a measured 3.43 (Liu et al., MRS Proceedings) and 6.02 (Physical Review B 82, 075208, 2010). So these values are this method's, and aren't known to be a real contact's.", "properties": {}}, "notes": ["with one cell, the barrier is that of the arrangement found, and another search could give a different one", "every interface is clean and at 0 K; the search lets the outer 3 to 4 Å of each crystal mix, which for a reactive metal can take up most or all of the contact, as that may be only 11 Å thick", "the search is short and can miss the lowest arrangement, and the barriers have no image lowering or band bending", "the k-mesh is shifted to leave out the zone's centre, so states at a band's very edge aren't sampled; a negative barrier means that the Fermi level lies in the band, and its size is rough", "VASP supplied the band edges' small steps from the k-mesh to the true extrema, and the spin–orbit shift", "in choosing the cells, any more or less N than a stoichiometric face has was priced at whichever end of the semiconductor's range of chemical potentials favours it least"], "electron_barrier_eV": 2.78, "hole_barrier_eV": 3.0, "hse06_band_gap_eV": 5.78, "interface_energy_J_per_m2": 4.14, "interface_energy_with_no_reservoir_J_per_m2": 5.3, "values_are": "means over the cells", "cells_without_a_result": 0, "barrier_standard_error_eV": 0.27, "barrier_standard_error_is": "from the 0.27 eV by which such a contact's cells usually scatter", "chemical_potentials_against_the_elements_eV": {"B": -0.57, "N": -2.08, "Nb": -1.13}, "cells": [{"contact_face": "(0001)", "contact_strains_percent": [-1.2, -4.9], "area_angstrom2": 39.2, "formula": "B94N54Nb25", "electron_barrier_eV": 2.78, "hole_barrier_eV": 3.0, "interface_energy_J_per_m2": 4.14, "rough_electron_barriers_at_the_semiconductors_upper_and_lower_faces_from_the_field_in_its_middle_eV": [2.88, 2.67], "k_mesh": [6, 4, 1], "largest_force_eV_per_angstrom": 0.275, "relaxation_settled": true, "thickest_mixed_layer_angstrom": 0.0, "contact_atoms": 65, "contact_atoms_over_3.6_angstrom_from_the_semiconductors": 39, "structure_from_the_learned_potential": {"lattice_angstrom": [[-5.11, 0.0, 0.0], [-2.555, -7.665, 0.0], [0.13, 2.815, 32.721]], "species": ["B", "B", "B", "B", "B", "B", "B", "B", "B", "B", "Nb", "Nb", "Nb", "Nb", "Nb", "N", "N", "N", "B", "B", "B", "B", "B", "B", "N", "N", "N", "N", "N", "N", "B", "B", "B", "B", "B", "B", "N", "N", "N", "N", "N", "N", "B", "B", "B", "B", "B", "B", "N", "N", "N", "N", "N", "N", "B", "B", "B", "B", "B", "B", "N", "N", "N", "N", "N", "N", "B", "B", "B", "B", "B", "B", "N", "N", "N", "N", "N", "N", "B", "B", "B", "B", "B", "B", "N", "N", "N", "N", "N", "N", "B", "B", "B", "B", "B", "B", "N", "N", "N", "N", "N", "N", "B", "B", "B", "B", "B", "B", "N", "N", "N", "N", "N", "N", "B", "B", "B", "B", "B", "B", "N", "N", "N", "Nb", "Nb", "Nb", "Nb", "Nb", "B", "B", "B", "B", "B", "B", "B", "B", "B", "B", "Nb", "Nb", "Nb", "Nb", "Nb", "B", "B", "B", "B", "B", "B", "B", "B", "B", "B", "Nb", "Nb", "Nb", "Nb", "Nb", "B", "B", "B", "B", "B", "B", "B", "B", "B", "B", "Nb", "Nb", "Nb", "Nb", "Nb"], "cartesian_positions_angstrom": [[-2.831, -5.114, -11.21], [-6.21, -5.115, -11.198], [-5.353, -6.652, -11.147], [-5.353, -3.576, -11.148], [-0.251, -0.537, -11.136], [-2.806, -2.026, -11.137], [-3.66, -3.566, -11.127], [-3.641, -0.522, -11.122], [-3.66, -6.663, -11.124], [-1.086, -2.041, -11.121], [-1.942, -3.626, -9.563], [-7.051, -6.604, -9.56], [-4.491, -5.113, -9.5], [-4.462, -2.03, -9.382], [-1.91, -0.534, -9.38], [-6.343, -5.109, -8.14], [-3.802, -0.222, -8.066], [-1.242, -2.337, -8.08], [-2.473, -5.107, -7.253], [-5.16, -5.11, -7.202], [-5.034, -0.039, -7.196], [-2.466, -2.518, -7.2], [-5.189, -2.518, -7.152], [-2.634, -0.041, -7.143], [-2.569, -6.391, -6.362], [-2.562, -3.826, -6.359], [-5.1, -3.82, -6.323], [-5.103, -6.398, -6.323], [-2.567, -1.293, -6.27], [-5.117, -1.27, -6.273], [-3.829, -6.39, -5.417], [-3.824, -3.828, -5.422], [-6.391, -6.384, -5.402], [-6.386, -3.829, -5.395], [-3.837, -1.282, -5.368], [-1.281, -1.273, -5.367], [-3.83, -5.105, -4.528], [-6.39, -5.111, -4.518], [-6.388, -7.657, -4.506], [-3.829, -2.565, -4.505], [-3.834, -7.656, -4.505], [-1.278, -2.559, -4.499], [-5.107, -5.109, -3.608], [-5.108, -2.561, -3.602], [-2.558, -5.111, -3.608], [-2.553, -2.556, -3.599], [-2.553, 0.005, -3.6], [-0.002, 0.006, -3.601], [-5.11, -3.832, -2.71], [-5.11, -1.278, -2.71], [-2.555, -3.832, -2.71], [-2.555, -1.278, -2.71], [-5.11, -6.387, -2.71], [-2.555, -6.387, -2.71], [-3.832, -6.387, -1.807], [-3.832, -3.832, -1.807], [-6.387, -6.387, -1.807], [-1.278, -3.832, -1.807], [-1.278, -1.278, -1.807], [-3.832, -1.278, -1.807], [-3.832, -5.11, -0.903], [-3.832, -2.555, -0.903], [-6.387, -5.11, -0.903], [-1.278, -2.555, -0.903], [-1.278, 0.0, -0.903], [-3.832, 0.0, -0.903], [0.0, 0.0, 0.0], [-2.555, -5.11, 0.0], [-2.555, 0.0, 0.0], [-5.11, -5.11, 0.0], [-5.11, -2.555, 0.0], [-2.555, -2.555, 0.0], [-2.555, -6.387, 0.903], [-2.555, -3.832, 0.903], [-5.11, -6.387, 0.903], [-5.11, -3.832, 0.903], [-5.11, -1.278, 0.903], [-2.555, -1.278, 0.903], [-3.832, -1.278, 1.807], [-6.387, -6.387, 1.807], [-1.278, -1.278, 1.807], [-3.832, -6.387, 1.807], [-3.832, -3.832, 1.807], [-1.278, -3.832, 1.807], [-3.832, 0.0, 2.71], [-6.387, -5.11, 2.71], [-1.278, 0.0, 2.71], [-3.832, -5.11, 2.71], [-3.832, -2.555, 2.71], [-1.278, -2.555, 2.71], [-2.557, -2.558, 3.611], [-2.55, 0.0, 3.597], [-5.107, -2.565, 3.615], [-0.004, 0.002, 3.596], [-2.559, -5.104, 3.61], [-5.105, -5.099, 3.613], [-5.107, -6.372, 4.49], [-5.109, -1.291, 4.488], [-2.554, -6.381, 4.493], [-2.551, -1.283, 4.492], [-2.557, -3.832, 4.542], [-5.11, -3.833, 4.569], [-1.27, -1.271, 5.368], [-6.38, -6.389, 5.368], [-3.834, -1.282, 5.365], [-3.835, -6.376, 5.368], [-1.31, -3.83, 5.465], [-3.802, -3.832, 5.475], [-3.821, -7.646, 6.217], [-3.821, -0.013, 6.222], [-1.295, -2.508, 6.357], [-6.412, -5.154, 6.358], [-3.818, -5.152, 6.373], [-3.813, -2.51, 6.372], [-2.538, -0.082, 7.102], [-2.543, -7.583, 7.105], [-5.12, -2.517, 7.213], [-5.124, -5.151, 7.209], [-2.542, -2.174, 7.282], [-2.549, -5.486, 7.28], [-5.183, -1.082, 8.081], [-5.181, -6.583, 8.08], [-5.199, -3.834, 8.118], [-1.879, -0.778, 9.336], [-6.988, -6.886, 9.337], [-1.834, -3.832, 9.519], [-4.36, -5.32, 9.569], [-4.361, -2.344, 9.57], [-5.25, -6.913, 11.109], [-5.25, -0.75, 11.108], [-3.536, -0.744, 11.129], [-2.675, -2.278, 11.129], [-2.675, -5.385, 11.13], [-3.537, -6.92, 11.13], [-0.983, -2.279, 11.132], [-6.094, -5.383, 11.133], [-5.239, -3.832, 11.18], [-3.516, -3.832, 11.211], [-4.384, -2.285, 12.841], [-1.83, -0.759, 12.871], [-6.939, -6.902, 12.872], [-4.384, -5.377, 12.842], [-1.825, -3.831, 12.846], [-3.529, -0.767, 14.61], [-3.529, -6.897, 14.61], [-6.082, -5.364, 14.604], [-3.529, -3.832, 14.606], [-0.972, -2.3, 14.605], [-5.24, -0.766, 14.61], [-5.24, -6.897, 14.609], [-2.685, -5.363, 14.606], [-5.237, -3.831, 14.607], [-2.685, -2.3, 14.607], [-4.384, -2.298, 16.355], [-1.828, -0.765, 16.351], [-6.938, -6.896, 16.353], [-4.383, -5.364, 16.353], [-1.828, -3.831, 16.351], [-3.526, -0.765, 18.098], [-3.528, -6.898, 18.097], [-6.083, -5.365, 18.097], [-3.526, -3.833, 18.097], [-0.977, -2.299, 18.096], [-5.241, -0.765, 18.1], [-5.238, -6.898, 18.097], [-2.683, -5.364, 18.097], [-5.241, -3.832, 18.1], [-2.682, -2.299, 18.097], [-4.385, -2.298, 19.822], [-1.83, -0.754, 19.87], [-6.936, -6.891, 19.836], [-4.381, -5.37, 19.837], [-1.83, -3.842, 19.871]]}, "structure_relaxed_in_r2scan": {"lattice_angstrom": [[-5.11, 0.0, 0.0], [-2.555, -7.665, 0.0], [0.103, 2.809, 32.643]], "species": ["B", "B", "B", "B", "B", "B", "B", "B", "B", "B", "Nb", "Nb", "Nb", "Nb", "Nb", "N", "N", "N", "B", "B", "B", "B", "B", "B", "N", "N", "N", "N", "N", "N", "B", "B", "B", "B", "B", "B", "N", "N", "N", "N", "N", "N", "B", "B", "B", "B", "B", "B", "N", "N", "N", "N", "N", "N", "B", "B", "B", "B", "B", "B", "N", "N", "N", "N", "N", "N", "B", "B", "B", "B", "B", "B", "N", "N", "N", "N", "N", "N", "B", "B", "B", "B", "B", "B", "N", "N", "N", "N", "N", "N", "B", "B", "B", "B", "B", "B", "N", "N", "N", "N", "N", "N", "B", "B", "B", "B", "B", "B", "N", "N", "N", "N", "N", "N", "B", "B", "B", "B", "B", "B", "N", "N", "N", "Nb", "Nb", "Nb", "Nb", "Nb", "B", "B", "B", "B", "B", "B", "B", "B", "B", "B", "Nb", "Nb", "Nb", "Nb", "Nb", "B", "B", "B", "B", "B", "B", "B", "B", "B", "B", "Nb", "Nb", "Nb", "Nb", "Nb", "B", "B", "B", "B", "B", "B", "B", "B", "B", "B", "Nb", "Nb", "Nb", "Nb", "Nb"], "cartesian_positions_angstrom": [[-2.82, -5.113, -11.239], [-6.204, -5.11, -11.223], [-5.347, -6.643, -11.17], [-5.347, -3.576, -11.168], [-0.248, -0.532, -11.163], [-2.805, -2.026, -11.16], [-3.651, -3.565, -11.129], [-3.635, -0.517, -11.152], [-3.652, -6.659, -11.124], [-1.081, -2.042, -11.156], [-1.928, -3.618, -9.576], [-7.037, -6.609, -9.578], [-4.493, -5.108, -9.533], [-4.477, -2.005, -9.377], [-1.923, -0.553, -9.38], [-6.335, -5.11, -8.145], [-3.78, -0.214, -8.083], [-1.231, -2.343, -8.082], [-2.526, -5.108, -7.285], [-5.134, -5.108, -7.211], [-5.042, -0.034, -7.212], [-2.489, -2.527, -7.21], [-5.154, -2.516, -7.153], [-2.6, -0.04, -7.151], [-2.556, -6.391, -6.364], [-2.56, -3.83, -6.357], [-5.102, -3.823, -6.328], [-5.102, -6.396, -6.332], [-2.562, -1.293, -6.272], [-5.118, -1.266, -6.269], [-3.827, -6.392, -5.439], [-3.83, -3.83, -5.433], [-6.388, -6.388, -5.421], [-6.389, -3.836, -5.418], [-3.836, -1.278, -5.381], [-1.282, -1.278, -5.38], [-3.827, -5.114, -4.531], [-6.39, -5.113, -4.519], [-6.392, -7.659, -4.502], [-3.837, -2.562, -4.507], [-3.834, -7.657, -4.507], [-1.283, -2.564, -4.502], [-5.104, -5.11, -3.619], [-5.112, -2.561, -3.607], [-2.56, -5.11, -3.616], [-2.562, -2.559, -3.606], [-2.556, 0.006, -3.608], [-0.004, 0.004, -3.606], [-5.11, -3.832, -2.71], [-5.11, -1.278, -2.71], [-2.555, -3.832, -2.71], [-2.555, -1.278, -2.71], [-5.11, -6.387, -2.71], [-2.555, -6.387, -2.71], [-3.832, -6.387, -1.807], [-3.832, -3.832, -1.807], [-6.387, -6.387, -1.807], [-1.278, -3.832, -1.807], [-1.278, -1.278, -1.807], [-3.832, -1.278, -1.807], [-3.832, -5.11, -0.903], [-3.832, -2.555, -0.903], [-6.387, -5.11, -0.903], [-1.278, -2.555, -0.903], [-1.278, 0.0, -0.903], [-3.832, 0.0, -0.903], [0.0, 0.0, 0.0], [-2.555, -5.11, 0.0], [-2.555, 0.0, 0.0], [-5.11, -5.11, 0.0], [-5.11, -2.555, 0.0], [-2.555, -2.555, 0.0], [-2.555, -6.387, 0.903], [-2.555, -3.832, 0.903], [-5.11, -6.387, 0.903], [-5.11, -3.832, 0.903], [-5.11, -1.278, 0.903], [-2.555, -1.278, 0.903], [-3.832, -1.278, 1.807], [-6.387, -6.387, 1.807], [-1.278, -1.278, 1.807], [-3.832, -6.387, 1.807], [-3.832, -3.832, 1.807], [-1.278, -3.832, 1.807], [-3.832, 0.0, 2.71], [-6.387, -5.11, 2.71], [-1.278, 0.0, 2.71], [-3.832, -5.11, 2.71], [-3.832, -2.555, 2.71], [-1.278, -2.555, 2.71], [-2.555, -2.556, 3.614], [-2.555, 0.003, 3.607], [-5.11, -2.564, 3.618], [0.0, -0.008, 3.607], [-2.554, -5.115, 3.613], [-5.11, -5.105, 3.616], [-5.11, -6.374, 4.504], [-5.106, -1.294, 4.505], [-2.559, -6.388, 4.502], [-2.554, -1.283, 4.502], [-2.562, -3.836, 4.526], [-5.108, -3.836, 4.551], [-1.275, -1.286, 5.396], [-6.389, -6.391, 5.394], [-3.829, -1.301, 5.4], [-3.834, -6.38, 5.401], [-1.303, -3.835, 5.444], [-3.813, -3.834, 5.466], [-3.829, -7.653, 6.251], [-3.83, -0.026, 6.246], [-1.304, -2.536, 6.348], [-6.408, -5.138, 6.342], [-3.825, -5.133, 6.371], [-3.826, -2.541, 6.378], [-2.552, -0.01, 7.112], [-2.549, -7.652, 7.111], [-5.14, -2.538, 7.215], [-5.136, -5.126, 7.215], [-2.548, -2.435, 7.316], [-2.545, -5.241, 7.308], [-5.198, -1.1, 8.094], [-5.196, -6.561, 8.094], [-5.211, -3.832, 8.12], [-1.903, -0.729, 9.349], [-7.018, -6.929, 9.34], [-1.891, -3.824, 9.441], [-4.408, -5.31, 9.59], [-4.41, -2.352, 9.59], [-5.286, -6.903, 11.131], [-5.288, -0.758, 11.127], [-3.572, -0.748, 11.136], [-2.716, -2.283, 11.112], [-2.714, -5.378, 11.112], [-3.567, -6.915, 11.14], [-1.022, -2.29, 11.143], [-6.133, -5.377, 11.136], [-5.283, -3.834, 11.181], [-3.547, -3.832, 11.218], [-4.414, -2.288, 12.838], [-1.86, -0.776, 12.887], [-6.962, -6.896, 12.89], [-4.415, -5.384, 12.838], [-1.851, -3.832, 12.902], [-3.558, -0.769, 14.576], [-3.558, -6.902, 14.583], [-6.11, -5.368, 14.575], [-3.562, -3.834, 14.582], [-0.997, -2.306, 14.58], [-5.264, -0.771, 14.586], [-5.267, -6.896, 14.586], [-2.716, -5.368, 14.575], [-5.26, -3.833, 14.594], [-2.717, -2.298, 14.573], [-4.403, -2.293, 16.318], [-1.859, -0.759, 16.297], [-6.964, -6.908, 16.305], [-4.405, -5.372, 16.308], [-1.854, -3.84, 16.296], [-3.549, -0.767, 18.036], [-3.551, -6.906, 18.032], [-6.109, -5.364, 18.027], [-3.548, -3.837, 18.039], [-1.005, -2.304, 18.018], [-5.266, -0.77, 18.036], [-5.261, -6.898, 18.031], [-2.705, -5.37, 18.025], [-5.267, -3.829, 18.033], [-2.703, -2.303, 18.023], [-4.419, -2.304, 19.694], [-1.85, -0.76, 19.766], [-6.964, -6.9, 19.725], [-4.409, -5.37, 19.722], [-1.855, -3.85, 19.775]]}}], "notes_on_the_results": {"notes": ["the search could add or remove atoms at the chemical potentials given, as if from a reservoir, and the interface energy includes what that gained; had the two crystals been their only source, with pure elements left over, the same cells would give 5.30 J/m², or less if those elements reacted in turn"]}, "run_times": ["structure search with the learned potential PET-MAD, 3 runs (173 to 242 atoms): 1,419 to 2,235 s each on 16 vCPUs (AMD EPYC).", "r²SCAN relaxation in our DFT code (173 atoms): 467 s on 16 vCPUs (Intel Xeon).", "r²SCAN single point in our DFT code (173 atoms): 620 s on 16 vCPUs (Intel Xeon)."]}